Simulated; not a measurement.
{"formula": "Cs2MnVBr6", "space_group": "Fm-3m", "property": "Bader charges", "method": {"name": "r²SCAN+U+rVV10 (U = 1.7 eV on Mn and 1 eV on V), with Bader's analysis of the density", "program": "our DFT code", "known_error": "In our tests on over 100 crystals, our DFT code's and VASP's mean charges of an element differed by 0.01 e in the median, and by about 0.3 e at most, in perchlorates, where our DFT code's match a calculation with all the electrons."}, "notes": ["A Bader charge is not an oxidation state: in a salt it's usually smaller, and in an alloy it also counts how the atoms share the space.", "Our own script averages the atoms' charges, and gives any maximum of the density on a bond between two like atoms of a non-metal or metalloid to those atoms.", "The remaining notes are on the crystal's structure and ground state.", "In our tests on five chlorides and bromides, the gap in r²SCAN with a U was up to 1.5 eV too narrow.", "r²SCAN+U+rVV10 can choose the wrong magnetic order, or give one to a crystal that really has none."], "structure": {"cell": {"a": 10.689}, "sites": [["Cs", "8c", 0.25, 0.25, 0.25], ["Mn", "4a", 0, 0, 0], ["V", "4b", 0.5, 0.5, 0.5], ["Br", "24e", 0.2509, 0, 0]], "relaxed_in": "r²SCAN+U+rVV10 (U = 1.7 eV on Mn and 1 eV on V)", "starting_structure": "a calculated one from the Alexandria database"}, "values": {"mean_charges_e": {"Cs": 0.85, "Mn": 1.39, "V": 1.36, "Br": -0.74}, "mean_basin_volumes_Å3": {"Cs": 36.2, "Mn": 12.1, "V": 12.5, "Br": 34.7}}, "ground_state": {"method": "r²SCAN+U+rVV10", "program": "our DFT code", "energy_above_hull_meV_per_atom": 47, "magnetic_order": "ferromagnetic"}, "run_times": {"this_property": ["Our DFT code, r²SCAN+U+rVV10 single point with Bader charges (10 atoms, 128 k-points, spin-polarised): 48 s on 4 vCPUs (Intel Xeon)."]}}